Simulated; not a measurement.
{"formula": "BaMnNpO5", "space_group": "C2/c", "property": "magnetic ground state among collinear orders", "method": {"name": "r²SCAN+U (U = 1.7 eV on Mn and 1 eV on Np)", "program": "dft", "known_error": "On oxides and halides with a U in our tests, it told rightly whether a magnet has a net moment or is an antiferromagnet in 158 of 184, missed measured ordered moments by 0.3 μB on average, and gave an order to 10 of 11 that really have none."}, "notes": ["The moments are spins alone, and a site's is that within a sphere whose radius is about 0.4 of its atom's shortest bond.", "A label such as O1 counts that element's sites, in the structure's order.", "The values with spin–orbit coupling rest on a further run, with no atom moved and the spins started along c. All the others leave it out. A small change in an actinide's spin doesn't show that the coupling matters little.", "The moments on neptunium are the spins alone, without the orbital moment, which opposes the spin and is usually as large or larger. The real moments on neptunium, and their order, may be quite different, or they may vanish.", "In our tests on oxides, the gap in r²SCAN with a U missed measured ones by 0.5 eV on average, and was about as often too wide as too narrow.", "With spin–orbit coupling a gap in r²SCAN+U is usually too narrow, so it needn't be nearer the real one than the gap without."], "caution": "Some of these results are doubtful; see the notes after them.", "structure": {"cell": {"a": 7.332, "b": 9.916, "c": 8.077, "beta": 114.51}, "sites": [["Ba", "4e", 0, 0.3289, 0.25], ["Mn", "4e", 0, 0.6906, 0.25], ["Np", "4a", 0, 0, 0], ["O", "4e", 0, 0.063, 0.25], ["O", "8f", 0.0899, 0.195, 0.5903], ["O", "8f", 0.208, 0.4441, 0.9066]], "relaxed_in": "r²SCAN+U (U = 1.7 eV on Mn and 1 eV on Np)", "starting_structure": "a calculated one from the Alexandria database"}, "values": {"magnetic_order": "ferromagnetic", "kind_of_order_is_decided_in_this_method": true, "net_moment_μB_per_formula_unit": 6.0, "magnetisation_T": 0.52, "site_moments_μB": {"Mn": 3.96, "Np": 1.23, "O1": -0.06, "O2": -0.04, "O3": -0.05}, "with_spin_orbit": {"sizes_of_spin_moments_μB": {"Mn": 3.96, "Np": 1.13}, "net_spin_moment_μB_per_formula_unit": 5.94}, "without_it_on_the_same_k_points": {"sizes_of_spin_moments_μB": {"Mn": 3.96, "Np": 1.23}, "net_spin_moment_μB_per_formula_unit": 6.0}, "list_of_orders": [{"order": "parallel spins", "energy_meV_per_magnetic_atom": 0}, {"order": "spins opposed in half of the Mn–Np pairs at 3.67 Å, none at 3.87 Å, all of the Np–Np pairs at 4.04 Å and half of the Mn–Mn pairs at 4.34 Å", "energy_meV_per_magnetic_atom": 10.6}, {"order": "spins opposed in 1/4 of the Mn–Np pairs at 3.67 Å, 1/4 at 3.87 Å, half of the Np–Np pairs at 4.04 Å and half of the Mn–Mn pairs at 4.34 Å", "energy_meV_per_magnetic_atom": 16.3}, {"order": "Mn opposed to Np (spins opposed in all of the Mn–Np pairs at 3.67 Å, all at 3.87 Å, none of the Np–Np pairs at 4.04 Å and none of the Mn–Mn pairs at 4.34 Å) (0.8 μB on Np)", "energy_meV_per_magnetic_atom": 62}]}, "ground_state": {"method": "r²SCAN+U", "program": "dft", "energy_above_hull_meV_per_atom": 85}, "notes_on_the_results": {"notes": ["By their coarse meshes of k-points, the list's energies can be several meV off.", "The pairs that O bridges at over 140° are Mn–O–Np at 3.87 Å (145°); and Np–O–Np at 4.04 Å (146°).", "This is the lowest state found from 19 collinear starts. The list's distances and energies, per Mn or Np atom, are from rougher runs with fewer k-points, on the structure relaxed from parallel spins. With the two compared states relaxed and with the full k-points, the best other state lies 10.1 meV per Mn or Np atom higher. The gap depends on the magnetic order: on the k-points of the final runs in r²SCAN+U, an order with opposed spins at +10.1 meV per Mn or Np atom has a gap about 0.5 eV wider than the given order's. The list leaves out further states, from +16.4 up.", "The electrons with a U may settle in several states, and this is the lowest that a search found in this cell."]}}